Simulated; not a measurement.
{"formula": "MgCdZn2Se4", "space_group": "I-42m", "property": "point defect", "of": {"defect": "In on Cd's site"}, "method": {"name": "DD-RSH-CAM supercell at one k-point, with the atoms held where r²SCAN+rVV10 left them after a search in PBEsol, and corrected for its size", "program": "VASP 6.6.1, with our DFT code for the band gap and the permittivities, and pydefect 0.10.1 for the correction", "known_error": "Seventeen donors' levels were 0.19 eV from measured ones on average, but the six deeper than 0.1 eV were 0.4 off and the worst 1.7."}, "notes": ["Charges from +1 to −1 were calculated, in a supercell of 48 atoms whose images lie 10.9 Å apart. There, at one mean-value k-point, away from Γ, VASP relaxed twelve defect structures with PBEsol, and then, with r²SCAN+rVV10, the best at each charge that the defect held. A relaxation stops, often at its first step in the second functional, once it is predicted to gain under 4 meV more in the first or 8 meV in the second, and that gain is counted. One that runs out of steps may have up to 50 meV left. The size correction (after Kumagai and Oba) uses a static permittivity of 8.7 to 8.8 by axis.", "VASP then ran DD-RSH-CAM on four of the defect's structures and on the perfect cell, with the atoms held. Those are the states that were stable in r²SCAN or might become so, and the hybrid hasn't tested any other charge. The valence-band top is the perfect cell's highest level, moved by r²SCAN's step from its k-point to the true top, and the gap of 3.1 eV is DD-RSH-CAM's by our DFT code. DD-RSH-CAM's share of exact exchange falls from 100% at short range to 17% at long range, which is the inverse of the crystal's electronic permittivity, and is half way between at 0.4 Å.", "Only the nearest neighbours are listed, so longer bonds may be left out.", "A shallow level's depth isn't the hybrid's own, since the model takes its mass and permittivity from the study in r²SCAN.", "The remaining notes are on the crystal's structure and ground state.", "The gap in r²SCAN+rVV10 is typically 20 to 30% too narrow, by our tests."], "values": {"host_band_gap_eV": 3.09, "stable_charges": [1, 0], "further_charges_may_be_stable": true, "transition_levels": [{"charges": "+1/0", "above_valence_band_eV": 3.06, "below_conduction_band_eV": 0.03, "kind": "shallow donor"}]}, "structure": {"cell": {"a": 5.795, "c": 11.774}, "sites": [["Mg", "2a", 0, 0, 0], ["Cd", "2b", 0, 0, 0.5], ["Zn", "4d", 0, 0.5, 0.25], ["Se", "8i", 0.2438, 0.2438, 0.1343]], "relaxed_in": "r²SCAN+rVV10", "starting_structure": "a calculated one from the Alexandria database"}, "ground_state": {"method": "r²SCAN+rVV10", "program": "our DFT code", "energy_above_hull_meV_per_atom": 22, "magnetic_order": "none"}, "notes_on_the_results": {"notes": ["As the Fermi level rises through the gap, the defect's charge goes from +1 to 0. (+1/0) is shallow: no deeper state of its electron was found, and a hydrogen-like model with a calculated band mass of 0.16 free-electron masses binds it by roughly 0.028 eV. No negative state was found to be stable in the gap (but no starting structure put a second electron into the first one's distortion).", "Counting from the valence-band top, the study from r²SCAN+rVV10's energies, in HSE06's gap of 2.4 eV, has (+1/0) at 2.35 eV. That puts (+1/0) 0.08 eV below HSE06's conduction-band bottom. That study's energy at a charge of 0 isn't plain r²SCAN's, whose self-interaction tends to spread a carrier. The trapped electron's energy is taken from its orbital, as calculated in the same structure without that carrier. Not all of that study's levels are settled.", "At a charge of +1, it has 4 Se at 2.58 Å, where Cd had 4 Se at 2.63 Å."]}, "run_times": {"this_property": ["Our DFT code, r²SCAN DFPT permittivity and Born charges with their ground state (8 atoms, 75 k-points, further k-points of its own for the field's response): 64 s on 4 vCPUs (AMD EPYC).", "Our DFT code, RPA@r²SCAN dielectric matrix at one q-point with its ground state (8 atoms, 4 k-points, 825 empty bands, 150 eV screening cutoff): 9 s on 16 vCPUs (AMD EPYC).", "Our DFT code, DD-RSH-CAM single point (8 atoms, 75 k-points): 37 s on 16 vCPUs (AMD EPYC).", "Our DFT code, DD-RSH-CAM's screened stand-in single point with band energies (8 atoms, 75 k-points, bands at 1 k-point): 46 s on 16 vCPUs (AMD EPYC).", "Our DFT code, r²SCAN single point, 2 runs (8 atoms): 9 s (75 k-points) and 13 s (200 k-points) on 4 vCPUs (AMD EPYC).", "Our DFT code, r²SCAN single point with band energies, 2 runs (8 atoms, 75 k-points): 9 s (bands at 3 k-points) and 21 s (bands at 49 k-points) on 4 vCPUs (AMD EPYC).", "Our DFT code, HSE06 single point with band energies (8 atoms, 75 k-points, bands at 1 k-point): 51 s on 16 vCPUs (AMD EPYC).", "Our DFT code, r²SCAN single point with band energies (8 atoms, 5×5×5 k-mesh, bands at 4 k-points): 11 s on 4 vCPUs (AMD EPYC).", "Our DFT code, r²SCAN DFPT Γ-point phonons, permittivity and Born charges with their ground state (8 atoms, 75 k-points, 6×6×6 k-mesh for the density and further k-points of its own for the field's response): 40 s on 16 vCPUs (AMD EPYC).", "pydefect, finite-size charge corrections, 17 runs: 2 to 4 s each on 4 vCPUs (AMD EPYC), summing to 46 s.", "Its runs, timed or not, include those on the perfect crystal, and the semilocal search for the defect's structures."]}}